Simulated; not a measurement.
{"formula": "CsNiRhF6", "space_group": "P312", "property": "refractive index and optical absorption", "method": {"name": "r²SCAN+U by independent particles, moved to HSE06's gap, without excitons, local fields, phonons or spin–orbit coupling", "program": "dft", "known_error": "We have no test on magnets, and in our tests on 54 other crystals with direct gaps over 1.2 eV, it missed the refractive index measured below the gap by 3% on average."}, "notes": ["In a magnet one shift for all transitions is crude, and those within an ion's own shell, which colour many such crystals, are missing.", "The onsets share the error of HSE06's gap. In our tests on 44 magnetic insulators of 3d metals, HSE06 missed the measured gap, mostly an edge of absorption, by 0.7 eV on average, and was usually too wide.", "Coordinates of k are in the reciprocal axes of the conventional cell.", "The remaining notes are on the crystal's structure and ground state.", "In our tests on five chlorides and bromides, the gap in r²SCAN with a U was up to 1.5 eV too narrow. We have tested no fluoride, whose gap may be several eV too narrow.", "r²SCAN+U can choose the wrong magnetic order, or give one to a crystal that really has none."], "caution": "The crystal's structure or ground state is in some doubt; see the notes after the results.", "structure": {"cell": {"a": 5.286, "c": 6.654}, "sites": [["Cs", "1a", 0, 0, 0], ["Ni", "1d", "1/3", "2/3", 0.5], ["Rh", "1f", "2/3", "1/3", 0.5], ["F", "6l", 0.3656, 0.0046, 0.6627]], "relaxed_in": "r²SCAN+U (U = 2.4 eV on Ni)", "starting_structure": "a calculated one from the Alexandria database"}, "values": {"refractive_index_at_long_wavelengths": 1.52, "electronic_permittivity": 2.32, "refractive_index_at_589_nm": 1.54, "refractive_index_at_589_nm_by_polarisation": {"across c": 1.55, "along c": 1.52}, "birefringence_at_long_wavelengths": 0.028, "birefringence_at_589_nm": 0.03, "abbe_number": 56, "onset_of_direct_absorption_at_1_per_μm_eV": 4.66, "onset_above_band_gap_eV": 0.05, "onset_of_direct_absorption_at_10_per_μm_eV": 6.39, "direct_absorption_at_589_nm_per_μm": 0, "efficiency_of_an_ideal_solar_cell_0.5_μm_thick_by_direct_absorption_percent": 0.0}, "ground_state": {"method": "r²SCAN+U", "program": "dft", "energy_above_hull_meV_per_atom": 42, "magnetic_order": "ferromagnetic", "kind_of_order_is_decided_in_this_method": false}, "notes_on_the_results": {"notes": ["Every transition is moved up by 1.88 eV, which makes the least direct gap 4.63 eV, as in HSE06. That is also its band gap, to within 0.02 eV.", "The transition across r²SCAN+U's least direct gap, at a point near k = (0.66, −0.32, 0.17), is forbidden or nearly so: its Kane energy 2|p|²/m is under 0.01 eV. No transition at that point up to 3.0 eV higher has a mean Kane energy of 1 eV.", "The polarisations' onsets lie close together: their spread, from where one reaches 1 per μm to where all do, is 0.01 eV.", "Up to 12 eV, the mean ε₂, smoothed by 0.1 eV, has 5 peaks, of which the lowest in energy and the most prominent are 0.37 at 6.5 eV, 0.24 at 7.2 eV, 3.6 at 8.2 eV and 2.9 at 9.3 eV.", "The remaining notes are on the crystal's structure and ground state.", "The crystal lies 42 meV per atom above another structure of this formula, one built by analogy with a form of CsCuRhF₆, in space group Imma.", "The magnetic order is undecided, since the lowest states are too close to rank with confidence."]}, "run_times": {"this_property": ["HSE06 single point with band energies (9 atoms, 4×4×4 k-mesh, bands at 4 k-points, spin-polarised): 78 s on 16 vCPUs (Intel Xeon).", "r²SCAN+U single point with independent-particle optics (9 atoms, 294 k-points, 87 bands, k·p interpolation between the k-points, spin-polarised): 2.5 min on 4 vCPUs (Intel Xeon).", "r²SCAN+U single point with independent-particle optics (9 atoms, 294 k-points, 1 k-point for the optics, 27 empty bands, spin-polarised): 1.7 min on 4 vCPUs (Intel Xeon).", "Together these used 38 vCPU-minutes."]}}